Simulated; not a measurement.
{"formula": "TlAlSe2", "space_group": "I4/mcm", "property": "Seebeck coefficient against doping and temperature", "of": {"carriers": "holes"}, "method": {"name": "Boltzmann equation at a constant relaxation time, on HSE06's bands with spin–orbit coupling, as our own script fitted them to its levels and r²SCAN's", "program": "The DFT code and BoltzTraP2 26.3.1", "known_error": "In our tests on 16 doped crystals with gaps under 1 eV in r²SCAN, it missed 66 measured coefficients by 20 μV/K in the median, and nine in ten by under 70."}, "notes": ["BoltzTraP2 interpolated the bands from 127 k-points that symmetry leaves distinct, and misses further points near the edges by about 1 meV.", "Each mass is that of one parabolic band with as many holes and the same conductivity or Seebeck coefficient. Those are of the holes alone, and count the undoped crystal's own among them.", "The values without an axis are for grains of all orientations side by side.", "While one sign of carrier conducts, the coefficient depends on how the relaxation time changes with energy, and not on its length. The second set of values has scattering in proportion to the density of states, which in doped crystals missed measurements by more, nearly always falling short, and sometimes had the wrong sign.", "The highest power factor is sought among the dopings of 10¹⁷ to 10²¹ per cm³ that give the coefficient the carriers' own sign, and leave the Fermi level within 0.5 eV of the gap.", "Doping only moves the Fermi level in the static crystal's bands, which is crude at 10²¹ per cm³. Phonon drag and polarons are left out, and whether the crystal can be so doped or so heated isn't calculated.", "The remaining notes are on the crystal's structure and ground state.", "The measured crystal that matches it was made under high pressure, and may be only metastable at normal pressure.", "Without spin–orbit coupling, a narrow gap in r²SCAN+rVV10 of a compound of Sb, Te, Hg or Tl can be too wide as well as too narrow.", "With spin–orbit coupling a gap in r²SCAN+rVV10 is usually too narrow, so it needn't be nearer the real one than the gap without."], "caution": "Some of these results are doubtful; see the notes after them.", "values": {"net_doping_per_cm3": [1e+18, 1e+19, 1e+20, 1e+21], "seebeck_coefficient_microvolt_per_K": {"300 K": [503, 307, 125, 23], "600 K": [579, 382, 190, 46], "900 K": [383, 422, 231, 68]}, "seebeck_coefficient_with_scattering_by_density_of_states_microvolt_per_K": {"300 K": [454, 262, 102, 7], "600 K": [539, 347, 159, 16], "900 K": [-66, 372, 195, 27]}, "seebeck_coefficient_by_axis_microvolt_per_K": {"a": {"300 K": [503, 307, 124, 21], "600 K": [578, 381, 188, 42], "900 K": [499, 421, 228, 62]}, "c": {"300 K": [500, 305, 135, 41], "600 K": [595, 405, 218, 78], "900 K": [-207, 436, 273, 111]}}, "conductivity_over_relaxation_time_1e18_per_ohm_m_s": {"300 K": [0.056, 0.56, 5.3, 38], "600 K": [0.051, 0.51, 4.9, 36], "900 K": [0.065, 0.47, 4.6, 34]}, "conductivity_over_relaxation_time_by_axis_1e18_per_ohm_m_s": {"a": {"300 K": [0.079, 0.79, 7.5, 50], "600 K": [0.072, 0.72, 6.9, 48], "900 K": [0.081, 0.66, 6.3, 46]}, "c": {"300 K": [0.0097, 0.096, 0.9, 12], "600 K": [0.0096, 0.096, 0.96, 12], "900 K": [0.032, 0.1, 1.0, 12]}}, "undoped_seebeck_coefficient_microvolt_per_K": {"600 K": -185, "900 K": -144}, "undoped_seebeck_coefficient_with_scattering_by_density_of_states_microvolt_per_K": {"600 K": -602, "900 K": -414}, "undoped_seebeck_coefficient_by_axis_microvolt_per_K": {"a": {"600 K": 151, "900 K": 118}, "c": {"600 K": -703, "900 K": -513}}, "undoped_conductivity_over_relaxation_time_1e18_per_ohm_m_s": {"600 K": 0.0023, "900 K": 0.052}, "undoped_conductivity_over_relaxation_time_by_axis_1e18_per_ohm_m_s": {"a": {"600 K": 0.0021, "900 K": 0.046}, "c": {"600 K": 0.0027, "900 K": 0.065}}, "undoped_carriers_of_each_sign_per_cm3": {"600 K": 1.6e+16, "900 K": 3.8e+17}, "fermi_level_below_the_valence_band_top_eV": {"300 K": [-0.09, -0.02, 0.06, 0.34], "600 K": [-0.23, -0.11, 0.03, 0.33], "900 K": [-0.38, -0.21, -0.01, 0.31]}, "conductivity_mass_in_electron_masses": {"300 K": [0.5, 0.51, 0.53, 0.75], "600 K": [0.55, 0.55, 0.57, 0.77], "900 K": [0.6, 0.6, 0.62, 0.82]}, "seebeck_mass_in_electron_masses": {"300 K": [1.1, 1.1, 1.0, 0.78], "600 K": [0.98, 0.98, 0.94, 0.78], "900 K": [0.92, 0.92, 0.9, 0.78]}, "highest_power_factor_over_relaxation_time_1e10_W_per_m_K2_s": {"300 K": 8.6, "600 K": 18, "900 K": 27}, "doping_at_that_power_factor_per_cm3": {"300 K": 7e+19, "600 K": 1e+20, "900 K": 2e+20}, "seebeck_coefficient_at_that_power_factor_microvolt_per_K": {"300 K": 153, "600 K": 162, "900 K": 166}, "gap_of_these_bands_eV": 0.79}, "structure": {"cell": {"a": 8.073, "c": 6.348}, "sites": [["Tl", "4a", 0, 0, 0.25], ["Al", "4b", 0, 0.5, 0.25], ["Se", "8h", 0.1593, 0.6593, 0]], "relaxed_in": "r²SCAN+rVV10", "starting_structure": "a calculated one from the Materials Project"}, "ground_state": {"method": "r²SCAN+rVV10", "program": "dft", "energy_above_hull_meV_per_atom": 0, "magnetic_order": "none"}, "notes_on_the_results": {"notes": ["The bands are r²SCAN's, corrected by a fit to HSE06's own levels at 36 k-points. Near the edges the fit misses a point that is left out of it by about 1 meV, on average.", "The bands have a gap of 0.79 eV, against a gap of 0.63 eV in r²SCAN with spin–orbit coupling.", "Within 0.3 eV of their top, the valence bands have maxima at a point near k = (0, 0, 0.67) (2 valleys). Here k is in the reciprocal axes of the conventional cell. Valleys with a barrier of under 15 meV between them count as one.", "The undoped crystal's own electrons and holes change the coefficient by 10 μV/K or more up to 10¹⁸ per cm³ at 900 K, and the second set's often at heavier doping and lower temperature too. Those values hang on the gap, and on giving electrons and holes the same relaxation time.", "The undoped values hang on the gap, and the coefficient above all on the assumption that electrons and holes have the same relaxation time. At 600 K they hold only for a perfect crystal, since a real one's defects can outnumber so few carriers. At 300 K the gap is too wide for the sums to give them."]}, "run_times": {"this_property": ["r²SCAN single point, 2 runs (8 atoms): 7 s (45 k-points) and 10 s (192 k-points) on 4 vCPUs (AMD EPYC).", "r²SCAN single point with band energies, 3 runs (8 atoms, 5×5×5 k-mesh): from 7 s (bands at 17 k-points) to 18 s (bands at 96 k-points) on 4 vCPUs (AMD EPYC), summing to 33 s.", "r²SCAN+SOC single point with band energies, 3 runs (8 atoms, 96 k-points): from 11 s (bands at 27 k-points) to 14 s (bands at 62 k-points) on 16 vCPUs, summing to 38 s.", "r²SCAN+SOC single point with band energies (8 atoms, 96 k-points, bands at 6 k-points): 27 s on 4 vCPUs (Intel Xeon).", "Gaussian-process model of a hybrid's correction to the bands, 3 runs: 1 s each on 4 vCPUs (AMD EPYC), summing to 3 s.", "HSE06+SOC single point with band energies, 2 runs (8 atoms, 3×3×3 k-mesh, light settings): 41 s (bands at 12 k-points) and 55 s (bands at 18 k-points) on 16 vCPUs (AMD EPYC).", "BoltzTraP2, band interpolation and Boltzmann transport (8 atoms, 4 bands, 127 irreducible k-points): 4 s on 4 vCPUs (AMD EPYC).", "BoltzTraP2, band interpolation and search for valleys (8 atoms, 4 bands, 127 irreducible k-points): 2 s on 4 vCPUs (AMD EPYC).", "Together these used 41 vCPU-minutes."]}}